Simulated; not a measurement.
{"formula": "SrZnF5", "space_group": "C2/c", "property": "altermagnetism and spin splitting", "method": {"name": "r²SCAN", "program": "dft", "known_error": "Its classing of a given order agreed with a second analysis for all 137 antiferromagnets in our tests, so it is as sure as the calculated order and structure."}, "notes": ["These values belong to the calculated collinear order, which may well not be the real one, and another order would have others.", "The remaining notes are on the crystal's structure and ground state.", "r²SCAN can choose the wrong magnetic order, or give one to a crystal that really has none."], "caution": "The crystal's structure or ground state is in some doubt; see the notes after the results.", "structure": {"cell": {"a": 9.33, "b": 6.565, "c": 8.013, "beta": 115.43}, "sites": [["Sr", "4e", 0, 0.4487, 0.25], ["Zn", "4a", 0, 0, 0], ["F", "4e", 0, 0.069, 0.25], ["F", "8f", 0.008, 0.291, 0.9721], ["F", "8f", 0.2166, 0.013, 0.6098]], "relaxed_in": "r²SCAN", "starting_structure": "a calculated one from the Alexandria database"}, "values": {"is_altermagnet": false, "largest_spin_moment_within_a_sphere_μB": 0.31, "best_other_order_less_best_altermagnet_meV_per_magnetic_atom": -9.5}, "ground_state": {"method": "r²SCAN", "program": "dft", "energy_above_hull_meV_per_atom": 59, "magnetic_order": "antiferromagnetic"}, "notes_on_the_results": {"notes": ["In the calculated order, spins are parallel out to 4.01 Å, and opposed in half of the Zn–Zn pairs at 5.70 Å and in all at 6.56 Å. The real crystal's pattern can be another.", "It isn't an altermagnet, since a translation takes one spin's atoms to the other's, which makes the two spins' bands the same at every k-point. Of the orders that were searched, the best altermagnet lies 9.5 meV per Zn higher. That compares the best order of each sort on the structure and k-points of the search's rougher runs, and so leaves out what each gains by relaxing.", "The remaining notes are on the crystal's structure and ground state.", "In r²SCAN, a gap as narrow as this crystal's is often half the real one, or less."]}}